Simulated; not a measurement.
{"formula": "CsCa(CO3)F", "space_group": "P-62m", "property": "band gap", "method": {"name": "HSE06, without phonons or spin–orbit coupling, but for the values that name the coupling", "program": "dft"}, "structure": {"cell": {"a": 9.282, "c": 4.549}, "sites": [["Cs", "3f", 0.279, 0, 0], ["Ca", "3g", 0.6135, 0, 0.5], ["C", "1b", 0, 0, 0.5], ["C", "2d", "1/3", "2/3", 0.5], ["O", "3g", 0.8614, 0, 0.5], ["O", "6k", 0.2068, 0.5183, 0.5], ["F", "3f", 0.6158, 0, 0]], "relaxed_in": "r²SCAN", "starting_structure": "a measured one from the Crystallography Open Database"}, "values": {"band_gap_eV": 6.38, "gap_type": "direct", "valence_top_at": "Γ", "conduction_bottom_at": "Γ", "least_direct_gap_eV": 6.38, "band_gap_with_spin_orbit_eV": 6.39}, "ground_state": {"method": "r²SCAN", "program": "dft", "energy_above_hull_meV_per_atom": 0, "band_gap_eV": 5.2, "magnetic_order": "none"}, "notes_on_the_results": {"notes": ["The gap with spin–orbit coupling is HSE06's, plus the 0.01 eV that the coupling adds to the gap in r²SCAN on this structure."], "on_the_method": {"known_error": "In our tests on 19 crystals other than halides to which it gave over 6 eV, HSE06 missed the measured gap, mostly an edge of absorption, by 0.65 eV on average, and was usually too narrow."}}, "run_times": {"this_property": ["HSE06 single point with band energies (21 atoms, 16 k-points, bands at 2 k-points): 15 s on 16 vCPUs (AMD EPYC).", "r²SCAN+SOC single point with band energies (21 atoms, 45 k-points, with a search for the band edges over many further k-points): 52 s on 16 vCPUs (AMD EPYC).", "Together these used 18 vCPU-minutes.", "Of these, the runs added for a study of the band edges with spin–orbit coupling (methods run: r²SCAN+SOC) used 14 vCPU-minutes.", "A calculation may also rest on runs that weren't added for it."]}}